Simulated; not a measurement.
{"formula": "NiPSe3", "space_group": "C2/m", "property": "shifts of the vibrations at Γ with pressure", "method": {"name": "harmonic modes at Γ, from force constants by displacements in r²SCAN+rVV10, in cells with 2% less and more volume, with the shape and atoms relaxed, in the same magnetic order", "program": "The DFT code, with our own scripts for the modes and their slopes", "known_error": "We haven't tested a magnet's slopes against measurement, but in 14 insulators without moments, half of 62 measured slopes, all under 10 cm⁻¹ per GPa, were met within 0.4."}, "notes": ["A Grüneisen parameter is −d ln ν/d ln V, and a slope is that times the frequency over the bulk modulus, both at zero pressure and 0 K.", "In our tests, two codes' Grüneisen parameters differed by up to 0.15 for lines above 170 cm⁻¹, and mostly by up to 0.4 for those from 90 to 150, and none under 90 was compared. For a line near 90 cm⁻¹ that pressure softens fast, they were −5.9 and −4.4.", "Polar modes are taken at their transverse frequencies.", "The cell's angles change too, so the axes' changes needn't add up to the volume's.", "The remaining notes are on the crystal's structure and ground state.", "Without a U, the gap in r²SCAN+rVV10 of a compound with moments on an open d shell can be several times too narrow.", "r²SCAN+rVV10 can choose the wrong magnetic order, or give one to a crystal that really has none."], "caution": "Some of these results are doubtful; see the notes after them.", "values": {"highest_mode_slope_cm-1_per_GPa": 1.9, "highest_mode_gruneisen_parameter": 0.1, "least_gruneisen_parameter_of_modes_from_50_cm-1": -0.2, "modes": [{"frequency_cm-1": 85, "symmetry": "Bg", "allowed_in": "Raman", "gruneisen_parameter": 0.2, "slope_cm-1_per_GPa": 0.6, "kinetic_energy_and_motion": "Se 73%, Ni 26%; turns P₂Se₆ groups"}, {"frequency_cm-1": 89, "symmetry": "Ag", "allowed_in": "Raman", "gruneisen_parameter": 1.1, "slope_cm-1_per_GPa": 3.4, "kinetic_energy_and_motion": "Se 91%; turns P₂Se₆ groups"}, {"frequency_cm-1": 91, "symmetry": "Bg", "allowed_in": "Raman", "gruneisen_parameter": 1.1, "slope_cm-1_per_GPa": 3.6, "kinetic_energy_and_motion": "Se 87%; turns P₂Se₆ groups"}, {"frequency_cm-1": 116, "symmetry": "Bu", "allowed_in": "infrared", "gruneisen_parameter": 0.9, "slope_cm-1_per_GPa": 3.9, "kinetic_energy_and_motion": "Se 99%; bends P₂Se₆ groups"}, {"frequency_cm-1": 117, "symmetry": "Au", "allowed_in": "infrared", "gruneisen_parameter": 0.8, "slope_cm-1_per_GPa": 3.6, "kinetic_energy_and_motion": "Se 99%; bends P₂Se₆ groups"}, {"frequency_cm-1": 129, "symmetry": "Bu", "allowed_in": "infrared", "gruneisen_parameter": -0.2, "slope_cm-1_per_GPa": -0.8, "kinetic_energy_and_motion": "P 38%, Se 37%, Ni 24%; bends P₂Se₆ groups"}, {"frequency_cm-1": 132, "symmetry": "Ag", "allowed_in": "Raman", "gruneisen_parameter": 0.2, "slope_cm-1_per_GPa": 1.1, "kinetic_energy_and_motion": "Se 77%, Ni 21%; bends P₂Se₆ groups"}, {"frequency_cm-1": 133, "symmetry": "Bg", "allowed_in": "Raman", "gruneisen_parameter": 0.2, "slope_cm-1_per_GPa": 1.0, "kinetic_energy_and_motion": "Se 84%; bends P₂Se₆ groups"}, {"frequency_cm-1": 137, "symmetry": "Au", "allowed_in": "infrared", "gruneisen_parameter": 0.8, "slope_cm-1_per_GPa": 3.9, "kinetic_energy_and_motion": "Se 100%; bends P₂Se₆ groups"}, {"frequency_cm-1": 142, "symmetry": "Bu", "allowed_in": "infrared", "gruneisen_parameter": 0.1, "slope_cm-1_per_GPa": 0.6, "kinetic_energy_and_motion": "Se 72%, Ni 18%; bends P₂Se₆ groups"}, {"frequency_cm-1": 144, "symmetry": "Au", "allowed_in": "infrared", "gruneisen_parameter": 0.3, "slope_cm-1_per_GPa": 1.4, "kinetic_energy_and_motion": "Se 70%, Ni 20%; bends P₂Se₆ groups"}, {"frequency_cm-1": 152, "symmetry": "Ag", "allowed_in": "Raman", "gruneisen_parameter": 0.9, "slope_cm-1_per_GPa": 4.8, "kinetic_energy_and_motion": "Se 100%; bends P₂Se₆ groups"}, {"frequency_cm-1": 168, "symmetry": "Bg", "allowed_in": "Raman", "gruneisen_parameter": 0.2, "slope_cm-1_per_GPa": 1.5, "kinetic_energy_and_motion": "Se 83%; bends P₂Se₆ groups"}, {"frequency_cm-1": 169, "symmetry": "Ag", "allowed_in": "Raman", "gruneisen_parameter": 0.3, "slope_cm-1_per_GPa": 1.6, "kinetic_energy_and_motion": "Se 90%; bends P₂Se₆ groups"}, {"frequency_cm-1": 170, "symmetry": "Bg", "allowed_in": "Raman", "gruneisen_parameter": 0.95, "slope_cm-1_per_GPa": 5.8, "kinetic_energy_and_motion": "Ni 61%, Se 38%; stretches Ni–Se"}, {"frequency_cm-1": 174, "symmetry": "Ag", "allowed_in": "Raman", "gruneisen_parameter": 0.85, "slope_cm-1_per_GPa": 5.3, "kinetic_energy_and_motion": "Ni 73%, Se 26%; stretches Ni–Se"}, {"frequency_cm-1": 179, "symmetry": "Bg", "allowed_in": "Raman", "gruneisen_parameter": 0.89, "slope_cm-1_per_GPa": 5.7, "kinetic_energy_and_motion": "Ni 79%, Se 20%; stretches Ni–Se"}, {"frequency_cm-1": 179, "symmetry": "Au", "allowed_in": "infrared", "gruneisen_parameter": 0.71, "slope_cm-1_per_GPa": 4.6, "kinetic_energy_and_motion": "Ni 61%, Se 39%; stretches Ni–Se"}, {"frequency_cm-1": 180, "symmetry": "Bu", "allowed_in": "infrared", "gruneisen_parameter": 0.71, "slope_cm-1_per_GPa": 4.6, "kinetic_energy_and_motion": "Ni 64%, Se 36%; stretches Ni–Se"}, {"frequency_cm-1": 188, "symmetry": "Bu", "allowed_in": "infrared", "gruneisen_parameter": 0.55, "slope_cm-1_per_GPa": 3.7, "kinetic_energy_and_motion": "Ni 54%, Se 46%; stretches Ni–Se"}, {"frequency_cm-1": 218, "symmetry": "Ag", "allowed_in": "Raman", "gruneisen_parameter": 0.24, "slope_cm-1_per_GPa": 1.9, "kinetic_energy_and_motion": "Se 98%; stretches P–Se symmetrically"}, {"frequency_cm-1": 293, "symmetry": "Bu", "allowed_in": "infrared", "gruneisen_parameter": 0.05, "slope_cm-1_per_GPa": 0.5, "kinetic_energy_and_motion": "P 52%, Se 44%; stretches P–Se symmetrically"}, {"frequency_cm-1": 436, "symmetry": "Bu", "allowed_in": "infrared", "gruneisen_parameter": 0.21, "slope_cm-1_per_GPa": 3.3, "kinetic_energy_and_motion": "P 80%, Se 20%; stretches P–Se antisymmetrically"}, {"frequency_cm-1": 436, "symmetry": "Ag", "allowed_in": "Raman", "gruneisen_parameter": 0.2, "slope_cm-1_per_GPa": 3.1, "kinetic_energy_and_motion": "P 84%, Se 15%; stretches P–Se antisymmetrically"}, {"frequency_cm-1": 437, "symmetry": "Bg", "allowed_in": "Raman", "gruneisen_parameter": 0.21, "slope_cm-1_per_GPa": 3.2, "kinetic_energy_and_motion": "P 84%, Se 15%; stretches P–Se antisymmetrically"}, {"frequency_cm-1": 438, "symmetry": "Au", "allowed_in": "infrared", "gruneisen_parameter": 0.25, "slope_cm-1_per_GPa": 3.9, "kinetic_energy_and_motion": "P 80%, Se 20%; stretches P–Se antisymmetrically"}, {"frequency_cm-1": 497, "symmetry": "Ag", "allowed_in": "Raman", "gruneisen_parameter": 0.1, "slope_cm-1_per_GPa": 1.9, "kinetic_energy_and_motion": "P 98%; stretches P–P"}], "bulk_modulus_GPa": 28, "percent_change_of_axes_for_1_percent_of_volume": {"a": 0.14, "b": 0.13, "c": 0.69}}, "structure": {"cell": {"a": 6.132, "b": 10.626, "c": 6.886, "beta": 106.75}, "sites": [["Ni", "4g", 0, 0.167, 0], ["P", "4i", 0.4456, 0, 0.8339], ["Se", "4i", 0.2284, 0, 0.2412], ["Se", "8j", 0.2465, 0.175, 0.7594]], "relaxed_in": "r²SCAN+rVV10", "starting_structure": "a calculated one from the Materials Project"}, "ground_state": {"method": "r²SCAN+rVV10", "program": "dft", "energy_above_hull_meV_per_atom": 0, "magnetic_order": "antiferromagnetic"}, "notes_on_the_results": {"notes": ["Those differ slightly, which adds to the error of any difference between the runs, and can by itself fail a check.", "A separate calculation of its harmonic spectrum, by frozen waves, found no imaginary mode at its own wavevectors."]}, "run_times": {"this_property": ["r²SCAN+rVV10 relaxation in a fixed cell, 9 runs (20 atoms, 90 k-points, spin-polarised): from 25 s (1 step) to 65 s (5 steps) on 16 vCPUs (AMD EPYC), summing to 7.2 min.", "r²SCAN+rVV10 finite-difference Γ-point phonons with their ground state (20 atoms, 60 k-points, spin-polarised): 40 min on 16 vCPUs (AMD EPYC).", "r²SCAN+rVV10 finite-difference Γ-point phonons with their ground state, 2 runs (20 atoms, 60 k-points, spin-polarised): 8.4 to 10 min each on 16 vCPUs.", "Together these used 17 vCPU-hours."]}}